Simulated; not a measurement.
{"formula": "CoRh2PtAl4", "space_group": "R-3m", "property": "relaxed structure and formation energy", "method": {"name": "r²SCAN", "program": "dft", "known_error": "On magnetic metals in our tests, it missed measured formation enthalpies by 0.08 eV per atom and volumes by 2% on average. Its competing phases and elements may have used any of our builds. Put on one zero, their energies agreed within 0.13 meV per atom in nine of ten, but about one magnetic run in fifty ended in another state."}, "notes": ["A learned potential took the relaxation's first steps, and DFT finished it. No distortion of lower symmetry was looked for, except any that an order of spins or orbitals brings, so the crystal may be unstable against one.", "The values with spin–orbit coupling rest on a further run, with no atom moved and the spins started along c. All the others leave it out.", "The hull is built from a list of measured and predicted phases of these elements, in the same method. Most of those were relaxed by a learned potential and then loosely by DFT, which in a few left the potential's cell as it was.", "In our tests the cohesive energies of 22 transition metals missed by 0.4 eV per atom on average, and a compound carries its elements' errors in proportion.", "The states at the Fermi level are averaged over about 0.1 eV.", "A label such as Al1 counts that element's sites, in the structure's order.", "Our list of phases has no other structure of this formula, so none was compared.", "r²SCAN puts the magnetic metals Cr, Fe and Co too low in energy beside many of their compounds, so one that has been made can seem unstable, most of all where that element is among its competing phases. In our tests, the formation energies of CoSb, Co₂P, Zr₂Co, HfCo₂, FeGe, FeSi and Cr₃Si lay about 0.1 to 0.2 eV per atom above measured ones, but those of Pt's alloys with Cr or Fe (CrPt₃, FePt, FePt₃ and Fe₃Pt) lay about as far below.", "r²SCAN can give a metal moments that are too large, or that the real one lacks, and can choose the wrong order."], "values": {"formation_energy_eV_per_atom": -0.958, "energy_above_hull_meV_per_atom": 38, "cohesive_energy_eV_per_atom": 5.41, "band_gap_eV": 0.0, "states_at_fermi_level_per_eV_per_atom": 0.22, "unenhanced_sommerfeld_coefficient_mJ_per_K2_per_mol_of_atoms": 0.51, "density_g_per_cm3": 8.94, "volume_Å3_per_atom": 13.18, "magnetic_order": "ferromagnetic", "kind_of_order_is_decided_in_this_method": true, "net_moment_μB_per_formula_unit": 1.63, "formation_energy_with_spin_orbit_eV_per_atom": -0.949, "band_gap_with_spin_orbit_eV": 0.0, "states_at_fermi_level_with_spin_orbit_per_eV_per_atom": 0.21, "dimensions_of_bonding": 3, "is_polar": false, "nearest_neighbours_Å": {"Co–Al": 2.49, "Rh–Al": 2.53, "Pt–Al": 2.61}, "neighbours": {"Co": "8 Al (2 at 2.49 and 6 at 2.55 Å) and 6 Rh at 2.99 Å", "Rh": "8 Al at 2.53 to 2.64 Å, 3 Pt at 2.96 Å and 3 Co at 2.99 Å", "Pt": "8 Al (6 at 2.61 and 2 at 2.65 Å) and 6 Rh at 2.96 Å", "Al1": "1 Co at 2.49 Å, 4 Rh (3 at 2.54 and 1 at 2.64 Å), 3 Pt at 2.61 Å and 3 Al at 2.97 Å", "Al2": "4 Rh (1 at 2.53 and 3 at 2.61 Å), 3 Co at 2.55 Å, 1 Pt at 2.65 Å and 6 Al (3 at 2.89 and 3 at 2.97 Å)"}, "lowest_mixture_of_other_formulas": [{"formula": "RhAl", "space_group": "Pm-3m", "share_of_atoms": 0.5, "formation_energy_eV_per_atom": -1.167, "structure_is_from": "the Materials Project"}, {"formula": "CoAl", "space_group": "Pm-3m", "share_of_atoms": 0.25, "formation_energy_eV_per_atom": -0.537, "structure_is_from": "the Materials Project"}, {"formula": "PtAl", "space_group": "P2_13", "share_of_atoms": 0.25, "formation_energy_eV_per_atom": -1.11, "structure_is_from": "the Materials Project"}], "energy_above_that_mixture_meV_per_atom": 38}, "structure": {"cell": {"a": 4.208, "c": 20.623}, "sites": [["Co", "3a", 0, 0, 0], ["Rh", "6c", 0, 0, 0.2486], ["Pt", "3b", 0, 0, 0.5], ["Al", "6c", 0, 0, 0.1207], ["Al", "6c", 0, 0, 0.3714]], "relaxed_in": "r²SCAN", "before_relaxation": {"source": "a calculated one from the Alexandria database", "space_group": "R-3m", "cell": {"a": 4.235, "c": 20.74}, "sites": [["Co", "3a", 0, 0, 0], ["Rh", "6c", 0, 0, 0.2492], ["Pt", "3b", 0, 0, 0.5], ["Al", "6c", 0, 0, 0.1201], ["Al", "6c", 0, 0, 0.3712]]}}, "notes_on_the_results": {"notes": ["The formation energy is relative to ferromagnetic fcc Co (lower in r²SCAN than its usual form), fcc Rh, fcc Pt and fcc Al."]}, "run_times": {"relaxation_and_ground_state": ["The learned potential PET-OMat, first guess at the structure, which DFT may not use (8 atoms): 26 s on 4 vCPUs (AMD EPYC).", "r²SCAN single point, 8 runs: from 6 s (8 atoms, 338 k-points, light settings) to 25 s (8 atoms, 864 k-points, spin-polarised) on 4 vCPUs (Intel Xeon), summing to 1.9 min.", "r²SCAN single point, 5 runs (spin-polarised): from 9 s (16 atoms, 196 k-points, light settings) to 31 s (32 atoms, 128 k-points, light settings) on 16 vCPUs (AMD EPYC), summing to 78 s.", "r²SCAN relaxation, 2 runs (spin-polarised, 5 steps): 8 s (8 atoms, 392 k-points) and 14 s (16 atoms, 200 k-points) on 16 vCPUs (AMD EPYC).", "r²SCAN single point with band energies (8 atoms, 864 k-points, bands at 213 k-points, spin-polarised): 9 s on 16 vCPUs (AMD EPYC).", "r²SCAN single point with density of states (8 atoms, 196 k-points, 1,568-point k-mesh for the density of states, spin-polarised): 7 s on 16 vCPUs (AMD EPYC).", "r²SCAN+SOC single point with density of states (8 atoms, 196 k-points, 1,568-point k-mesh for the density of states): 17 s on 16 vCPUs (AMD EPYC).", "Together these used 45 vCPU-minutes."]}}